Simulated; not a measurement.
{"formula": "MnRh2IrS8", "space_group": "P2/m", "property": "plasma frequency and Fermi velocity", "method": {"name": "r²SCAN", "program": "The DFT code and BoltzTraP2 26.3.1", "known_error": "In our tests on 28 metals, its plasma frequencies missed the measured ones by 13% in the median and were mostly too high, most of all in the magnets Fe and FeSn, at 1.7 and 2.6 times the measured."}, "notes": ["BoltzTraP2 interpolated the bands from 3069 irreducible k-points. The sums over the Fermi surface are at 300 K, without spin–orbit coupling. The plasma frequency is Drude's, unscreened. All electrons are taken to have one mean free path λ, which isn't calculated. Correlations that make electrons heavier are left out.", "These are the figures of the magnetic order that is given, and can change much with that order.", "The remaining notes are on the crystal's structure and ground state.", "Without a U, r²SCAN can turn an insulating sulfide or selenide with moments into a metal, as r²SCAN did GaV₄S₈ in our tests, though most such metals had no gap in HSE06 either."], "caution": "The crystal's structure or ground state is in some doubt; see the notes after the results.", "values": {"plasma_frequency_eV": 2.09, "rms_fermi_velocity_1e5_m_per_s": 2.28, "resistivity_times_mean_free_path_1e-16_ohm_m2": 28.2, "lowest_plasma_frequency_eV": 1.39, "highest_plasma_frequency_eV": 2.43, "resistivity_times_mean_free_path_along_best_axis_1e-16_ohm_m2": 22.9, "resistivity_times_mean_free_path_along_worst_axis_1e-16_ohm_m2": 49.6}, "structure": {"cell": {"a": 4.701, "b": 7.126, "c": 5.615, "beta": 90.5}, "sites": [["Mn", "1a", 0, 0, 0], ["Rh", "2l", 0.5, 0.2456, 0.5], ["Ir", "1b", 0, 0.5, 0], ["S", "2m", 0.1979, 0, 0.635], ["S", "2n", 0.2073, 0.5, 0.6219], ["S", "4o", 0.2748, 0.2404, 0.1241]], "relaxed_in": "r²SCAN", "starting_structure": "a calculated one from the Alexandria database"}, "ground_state": {"method": "r²SCAN", "program": "dft", "energy_above_hull_meV_per_atom": 128, "magnetic_order": "antiferromagnetic", "kind_of_order_is_decided_in_this_method": false}, "notes_on_the_results": {"notes": ["The plasma frequency is 2.43 eV at 15° from [10−1], 2.29 along b and 1.39 at 4° from [101], with a root mean square of 2.09. On their own k-mesh, these sums have 0.50 states per eV and atom at the Fermi level.", "The resistivity times λ is 22.9 × 10⁻¹⁶ Ω m² at 16° from [10−1], 23.4 along b and 49.6 at 6° from [101], with a harmonic mean of 28.2.", "The remaining notes are on the crystal's structure and ground state.", "The magnetic order is undecided, since the lowest states are too close to rank with confidence. Only some starts reach its moments, and DFT often gives such a metal moments that the real one lacks, so this one's may not be real."]}, "run_times": {"this_property": ["r²SCAN single point with band energies, 17 runs (24 atoms, 240 k-points, spin-polarised): from 60 s (bands at 376 k-points) to 2.6 min (bands at 320 k-points) on 16 vCPUs (AMD EPYC), summing to 28 min.", "BoltzTraP2, band interpolation and Boltzmann transport, 5 runs (24 atoms, 16 bands): from 4 s (63 irreducible k-points) to 57 s (3,069 irreducible k-points) on 4 vCPUs, summing to 80 s.", "Together these used 7.7 vCPU-hours."]}}